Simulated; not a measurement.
{"formula": "MgGeO3", "space_group": "Pmma", "property": "refractive index and optical absorption", "method": {"name": "r²SCAN by independent particles, moved to HSE06's gap, without excitons, local fields, phonons or spin–orbit coupling", "program": "dft", "known_error": "In our tests on 54 crystals with direct gaps over 1.2 eV, it missed the refractive index measured below the gap by 3% on average, while Abbe numbers were about a quarter too high, and absorption near the edge was often only half the measured."}, "notes": ["The onsets share the error of HSE06's gap. In our tests on 31 oxides and halides of Zn, Cd, Ga, In, Ge, Sn or Sb, HSE06's gap was nearly always narrower than the measured one, by 0.55 eV on average.", "The remaining notes are on the crystal's structure and ground state.", "The gap in r²SCAN is typically 20 to 30% too narrow, by our tests."], "caution": "The crystal's structure or ground state is in some doubt; see the notes after the results.", "structure": {"cell": {"a": 8.164, "b": 2.983, "c": 4.701}, "sites": [["Mg", "2a", 0, 0, 0], ["Ge", "2f", 0.25, 0.5, 0.4588], ["O", "2e", 0.25, 0, 0.6823], ["O", "4j", 0.0823, 0.5, 0.2365]], "relaxed_in": "r²SCAN", "starting_structure": "a calculated one from the Open Quantum Materials Database"}, "values": {"refractive_index_at_long_wavelengths": 1.73, "electronic_permittivity": 3.0, "refractive_index_at_589_nm": 1.76, "refractive_index_at_589_nm_by_polarisation": {"along a": 1.75, "along b": 1.75, "along c": 1.76}, "birefringence_at_long_wavelengths": 0.011, "birefringence_at_589_nm": 0.011, "abbe_number": 45, "onset_of_direct_absorption_at_1_per_μm_eV": 4.61, "onset_above_band_gap_eV": 0.66, "onset_of_direct_absorption_at_10_per_μm_eV": 5.64, "direct_absorption_at_589_nm_per_μm": 0, "efficiency_of_an_ideal_solar_cell_0.5_μm_thick_by_direct_absorption_percent": 0.0}, "measured": ["Measured on MgGeO3 (phase not stated): refractive index 1.741 (at 589 nm, least principal value).", "Measured on MgGeO3 (phase not stated): refractive index 1.755 (at 589 nm, middle principal value).", "Measured on MgGeO3 (phase not stated): refractive index 1.759 (at 589 nm, greatest principal value)."], "ground_state": {"method": "r²SCAN", "program": "dft", "energy_above_hull_meV_per_atom": 81, "magnetic_order": "none"}, "notes_on_the_results": {"notes": ["Every transition is moved up by 1.15 eV, which makes the least direct gap 4.53 eV, as in HSE06. The band gap in HSE06 is 3.96 eV, and without phonons nothing is absorbed between the two.", "The transition across r²SCAN's least direct gap, at Γ, is allowed: its Kane energy 2|p|²/m is 1.26 eV, as a mean over polarisations (3.8 along a, 0.00 along b and 0.00 along c).", "Some polarisation reaches 1 per μm at 4.54 eV, and at 5.21 eV all of them do, a spread of 0.67 eV. By axis, it is first reached at 4.54 eV along a, 5.21 eV along b and 4.85 eV along c.", "Up to 12 eV, the mean ε₂, smoothed by 0.1 eV, has peaks of 1.3 at 6.9 eV and 3.2 at 9.8 eV.", "The remaining notes are on the crystal's structure and ground state.", "The crystal lies 81 meV per atom above another structure of this formula, a measured one (COD 9000963) in space group C2/c."]}, "run_times": {"this_property": ["HSE06 single point with band energies (10 atoms, 96 k-points, bands at 1 k-point): 12 s on 16 vCPUs (AMD EPYC).", "r²SCAN single point with independent-particle optics (10 atoms, 144 k-points, 72-point k-mesh for the optics, 69 bands, k·p interpolation between the k-points): 25 s on 4 vCPUs (AMD EPYC).", "r²SCAN single point with independent-particle optics (10 atoms, 144 k-points, 1 k-point for the optics, 16 empty bands): 9 s on 4 vCPUs (AMD EPYC).", "Together these used 5.5 vCPU-minutes."]}}